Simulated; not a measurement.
{"formula": "BaIrBi3", "space_group": "Pmn2_1", "property": "optical response and colour of a metal", "method": {"name": "r²SCAN+rVV10", "program": "dft", "known_error": "In our tests on 21 metals, its reflectance near 633 nm missed the measured one by 4 percentage points in the median, but by 19 to 28 in copper, TiN and AuAl₂, and in an earlier test by 38 in VN."}, "notes": ["The spectrum is that of independent particles, without local fields or spin–orbit coupling. The free electrons' damping isn't calculated, but taken as 0.1 eV. The transitions between bands are smeared by 0.1 eV, and their lifetimes, which would smooth peaks and dips, are left out.", "A reflectance is a flat surface's at normal incidence, and the colour is that of its mirror reflection in daylight. They and ε are means over polarisations. The film is free-standing and has that mean ε, and the sunlight is AM1.5G. The sphere is far smaller than the wavelength, and a value for a range is a mean over photon energy.", "The lowest plasmon is taken as the first energy at which ε₁ rises through zero with an ε₂ under 2, or under 5 if that zero is sharp. The strongest peak of energy loss can lie far higher. Over 8 eV ε₁ often grazes zero, so the plasmon can be many eV wide, and another zero could have counted. Its energy hasn't been tested against measurement."], "structure": {"cell": {"a": 7.054, "b": 6.521, "c": 6.513}, "sites": [["Ba", "2a", 0, 0.1473, 0], ["Ir", "2a", 0, 0.5982, 0.2602], ["Bi", "2a", 0, 0.8823, 0.5503], ["Bi", "4b", 0.2457, 0.3334, 0.4541]], "relaxed_in": "r²SCAN+rVV10", "starting_structure": "a calculated one from the Alexandria database"}, "values": {"unscreened_plasma_energy_of_free_electrons_eV": 2.86, "least_unscreened_plasma_energy_over_polarisations_eV": 2.58, "polarisation_of_plasmon_and_onset": "along c", "lowest_plasmon_eV": 11.43, "interband_onset_eV": null, "reflectance_percent": {"450 nm": 49, "550 nm": 48, "633 nm": 49, "650 nm": 49}, "permittivity_at_633_nm": {"ε1": 4.5, "ε2": 19}, "interband_ε2": {"0.5 eV": 55, "0.75 eV": 31, "1 eV": 28, "1.25 eV": 24, "1.5 eV": 20, "2 eV": 19, "3 eV": 15, "5 eV": 7.9}, "colour_CIELAB": {"L*": 75, "a*": 2, "b*": 0, "C*": 2}, "sunlight_absorbed_by_an_opaque_piece_percent": 47, "daylight_through_a_10_nm_film_percent": 25, "width_of_hyperbolic_range_eV": 0.0, "absorption_of_a_small_sphere_in_water_um2_per_um3": {"400 to 700 nm": 14, "700 to 1350 nm": 6.0}, "mean_interband_ε2_from_800_to_2500_nm": 29}, "ground_state": {"method": "r²SCAN+rVV10", "program": "dft", "energy_above_hull_meV_per_atom": 108, "magnetic_order": "none"}, "notes_on_the_results": {"notes": ["The free electrons' plasma energy is 2.86 eV (2.8 along a, 2.6 along b and 3.2 along c). The plasmon is given for light polarised along c, where the crystal conducts best. That polarisation's ε₁ first rises through zero at 0.92 eV, but with an ε₂ of 29 that is too damped to count as a plasmon. The lowest zero that is sharp, or has little loss, is the plasmon at 11.43 eV.", "For light polarised along c, the ε₂ of the transitions between bands is already over 1 at 0.3 eV, the lowest energy that is looked at, so no onset is given. A clear window, in which it stays under 1 just above the plasmon, is looked for only where the plasmon lies under 5 eV.", "At 633 nm, depending on the polarisation, it reflects 54% along a, 46% along b and 48% along c, a contrast of 8 points.", "The absorption of a small sphere of it in water has no strong, clear peak between 0.5 and 5 eV, but rises to 66 μm² per μm³ by 5 eV. The sphere's plasmon needs ε₁ near −3.5 and a small ε₂.", "From 2.47 eV to 3.36 eV, ε₁ is negative for one polarisation and positive for another, and that is the widest of several such stretches. But to count as hyperbolic it has to be larger in size than ε₂ in both, and no such range is 0.05 eV wide. Within that stretch it comes nearest at 2.83 eV, where ε is −2.7 + 16i along a, 1.4 + 16i along b and 3.0 + 16i along c."]}, "run_times": {"this_property": ["r²SCAN+rVV10 single point with independent-particle optics (10 atoms, 200 k-points, 100-point k-mesh for the optics, 175 bands, k·p interpolation between the k-points): 3.1 min on 4 vCPUs (Intel Xeon)."]}}